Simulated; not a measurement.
{"series": "Permittivity and gap: a (hkl) superlattice of rock-salt SrO and BaO, with 2 and 2 planes of cations in turn, stress-free", "what_changes": "the layers' plane", "about": "These values are gathered from the members' own records, and the series may have further members that aren't given here. A pair of members is compared in the methods that have both. The methods disagree on it if two put it in opposite orders, each by more than any stated margin, and it's otherwise too close to tell if one is within that margin. Signs are counted likewise. A percentage is null where the mean size is within the margin. Agreement between methods doesn't show that they're right.", "quantities": [{"quantity": "1000 over the static permittivity normal to the layers", "methods_and_checks": ["DFT in VASP at 0 K, in small ordered cells, from structures that the learned potential PET-MAD proposed. Each functional has its own relaxations. Of the checks against measurements that bear on such cells, r²SCAN+rVV10 passed 2 and missed none, as the members' records say. None was of a superlattice."], "members": [{"member": "(001)", "r²SCAN+rVV10": 36.0, "PBEsol": 27.9, "LDA": 31.3}, {"member": "(110)", "r²SCAN+rVV10": 36.8, "PBEsol": 28.3, "LDA": 31.1}, {"member": "(111)", "r²SCAN+rVV10": 36.4, "PBEsol": 28.1, "LDA": 30.2}], "agreement": {"margin": 0.4, "all methods": {"on_each_member's_sign": {"agree": 3, "disagree": 0}, "on_each_pair's_order": {"agree": 0, "disagree": 0, "too_close_to_tell": 3}}, "PBEsol against r²SCAN+rVV10": {"on_each_member's_sign": {"agree": 3, "disagree": 0}, "on_each_pair's_order": {"agree": 0, "disagree": 0, "too_close_to_tell": 3}, "mean_difference": -8.3, "mean_absolute_difference_as_percent_of_the_mean_size": 22.8, "mean_absolute_difference_in_changes_between_members_as_percent_of_their_mean_size": 50.0}, "LDA against r²SCAN+rVV10": {"on_each_member's_sign": {"agree": 3, "disagree": 0}, "on_each_pair's_order": {"agree": 0, "disagree": 0, "too_close_to_tell": 3}, "mean_difference": -5.53, "mean_absolute_difference_as_percent_of_the_mean_size": 15.2, "mean_absolute_difference_in_changes_between_members_as_percent_of_their_mean_size": 187.5}}}, {"quantity": "1000 over the mean static permittivity", "methods_and_checks": ["DFT in VASP at 0 K, in small ordered cells, from structures that the learned potential PET-MAD proposed. Each functional has its own relaxations. Of the checks against measurements that bear on such cells, r²SCAN+rVV10 passed 2 and missed none, as the members' records say. None was of a superlattice."], "members": [{"member": "(001)", "r²SCAN+rVV10": 33.9, "PBEsol": 26.4, "LDA": 29.2}, {"member": "(110)", "r²SCAN+rVV10": 31.8, "PBEsol": 23.1, "LDA": 24.4}, {"member": "(111)", "r²SCAN+rVV10": 34.3, "PBEsol": 25.6, "LDA": 27.2}], "agreement": {"margin": 0.4, "all methods": {"on_each_member's_sign": {"agree": 3, "disagree": 0}, "on_each_pair's_order": {"agree": 2, "disagree": 0, "too_close_to_tell": 1}}, "PBEsol against r²SCAN+rVV10": {"on_each_member's_sign": {"agree": 3, "disagree": 0}, "on_each_pair's_order": {"agree": 2, "disagree": 0, "too_close_to_tell": 1}, "mean_difference": -8.3, "mean_absolute_difference_as_percent_of_the_mean_size": 24.9, "mean_absolute_difference_in_changes_between_members_as_percent_of_their_mean_size": 48.0}, "LDA against r²SCAN+rVV10": {"on_each_member's_sign": {"agree": 3, "disagree": 0}, "on_each_pair's_order": {"agree": 2, "disagree": 0, "too_close_to_tell": 1}, "mean_difference": -6.4, "mean_absolute_difference_as_percent_of_the_mean_size": 19.2, "mean_absolute_difference_in_changes_between_members_as_percent_of_their_mean_size": 108.0}}}, {"quantity": "the permittivity between fields of ±1 MV/cm normal to the layers", "methods_and_checks": ["DFT in VASP at 0 K, in small ordered cells, from structures that the learned potential PET-MAD proposed. Each functional has its own relaxations. For such cells it has no check against measurements."], "members": [{"member": "(001)", "r²SCAN+rVV10": 27.6, "PBEsol": 35.7, "LDA": 32.2}, {"member": "(110)", "r²SCAN+rVV10": 27.1, "PBEsol": 35.2, "LDA": 32.2}, {"member": "(111)", "r²SCAN+rVV10": 27.5, "PBEsol": 35.7, "LDA": 33.1}], "agreement": {"margin": 0.8, "all methods": {"on_each_member's_sign": {"agree": 3, "disagree": 0}, "on_each_pair's_order": {"agree": 0, "disagree": 0, "too_close_to_tell": 3}}, "PBEsol against r²SCAN+rVV10": {"on_each_member's_sign": {"agree": 3, "disagree": 0}, "on_each_pair's_order": {"agree": 0, "disagree": 0, "too_close_to_tell": 3}, "mean_difference": 8.13, "mean_absolute_difference_as_percent_of_the_mean_size": 29.7, "mean_absolute_difference_in_changes_between_members_as_percent_of_their_mean_size": null}, "LDA against r²SCAN+rVV10": {"on_each_member's_sign": {"agree": 3, "disagree": 0}, "on_each_pair's_order": {"agree": 0, "disagree": 0, "too_close_to_tell": 3}, "mean_difference": 5.1, "mean_absolute_difference_as_percent_of_the_mean_size": 18.6, "mean_absolute_difference_in_changes_between_members_as_percent_of_their_mean_size": null}}}, {"quantity": "the gap, in eV", "methods_and_checks": ["DFT in VASP at 0 K, in small ordered cells, from structures that the learned potential PET-MAD proposed. Each functional has its own relaxations, but for the hybrids and any G₀W₀, which are on the r²SCAN+rVV10 structures. Of the checks against measurements that bear on such cells, HSE06 passed 1 and missed none, as the members' records say. None was of a superlattice."], "members": [{"member": "(001)", "r²SCAN+rVV10": 2.49, "PBEsol": 2.03, "LDA": 1.87, "HSE06": 3.53, "dielectric-dependent hybrid": 4.2}, {"member": "(110)", "r²SCAN+rVV10": 2.58, "PBEsol": 2.11, "LDA": 1.94, "HSE06": 3.64, "dielectric-dependent hybrid": 4.3}, {"member": "(111)", "r²SCAN+rVV10": 2.78, "PBEsol": 2.32, "LDA": 2.17, "HSE06": 3.83, "dielectric-dependent hybrid": 4.5}], "agreement": {"margin": 0.02, "all methods": {"on_each_member's_sign": {"agree": 3, "disagree": 0}, "on_each_pair's_order": {"agree": 3, "disagree": 0}}, "PBEsol against r²SCAN+rVV10": {"on_each_member's_sign": {"agree": 3, "disagree": 0}, "on_each_pair's_order": {"agree": 3, "disagree": 0}, "mean_difference": -0.463, "mean_absolute_difference_as_percent_of_the_mean_size": 17.7, "mean_absolute_difference_in_changes_between_members_as_percent_of_their_mean_size": 3.4}, "LDA against r²SCAN+rVV10": {"on_each_member's_sign": {"agree": 3, "disagree": 0}, "on_each_pair's_order": {"agree": 3, "disagree": 0}, "mean_difference": -0.623, "mean_absolute_difference_as_percent_of_the_mean_size": 23.8, "mean_absolute_difference_in_changes_between_members_as_percent_of_their_mean_size": 10.3}, "HSE06 against r²SCAN+rVV10": {"on_each_member's_sign": {"agree": 3, "disagree": 0}, "on_each_pair's_order": {"agree": 3, "disagree": 0}, "mean_difference": 1.05, "mean_absolute_difference_as_percent_of_the_mean_size": 40.1, "mean_absolute_difference_in_changes_between_members_as_percent_of_their_mean_size": 6.9}, "dielectric-dependent hybrid against r²SCAN+rVV10": {"on_each_member's_sign": {"agree": 3, "disagree": 0}, "on_each_pair's_order": {"agree": 3, "disagree": 0}, "mean_difference": 1.72, "mean_absolute_difference_as_percent_of_the_mean_size": 65.6, "mean_absolute_difference_in_changes_between_members_as_percent_of_their_mean_size": 3.4}}}]}